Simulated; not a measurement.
{"formula": "SnBiP", "space_group": "C2/m", "property": "Bader charges", "method": {"name": "r²SCAN+rVV10, with Bader's analysis of the density", "program": "our DFT code", "known_error": "In our tests on over 100 crystals, our DFT code's and VASP's mean charges of an element differed by 0.01 e in the median, and by about 0.3 e at most, in perchlorates, where our DFT code's match a calculation with all the electrons."}, "notes": ["A Bader charge is not an oxidation state: in a salt it's usually smaller, and in an alloy it also counts how the atoms share the space.", "Our own script averages the atoms' charges, and gives any maximum of the density on a bond between two like atoms of a non-metal or metalloid to those atoms.", "Electrons between the atoms, as in an electride, count as an atom's unless the density has a maximum there.", "The values leave out spin–orbit coupling."], "structure": {"cell": {"a": 5.005, "b": 20.691, "c": 3.253, "beta": 106.95}, "sites": [["Sn", "4g", 0, 0.1042, 0], ["Bi", "4h", 0, 0.2991, 0.5], ["P", "4i", 0.3493, 0, 0.1825]], "relaxed_in": "r²SCAN+rVV10", "starting_structure": "a calculated one from the Alexandria database"}, "values": {"mean_charges_e": {"Sn": 0.36, "Bi": -0.03, "P": -0.33}, "mean_basin_volumes_Å3": {"Sn": 27.0, "Bi": 32.6, "P": 21.0}}, "ground_state": {"method": "r²SCAN+rVV10", "program": "our DFT code", "energy_above_hull_meV_per_atom": 98, "magnetic_order": "none"}, "notes_on_the_results": {"notes": ["The remaining notes are on the crystal's structure and ground state.", "The crystal's relaxation began in space group P-1 with 6 atoms in the primitive cell, and ended within 0.03 Å of the higher symmetry of space group C2/m."]}, "run_times": {"this_property": ["Our DFT code, r²SCAN+rVV10 single point with Bader charges (6 atoms, 640 k-points): 15 s on 16 vCPUs (AMD EPYC)."]}}